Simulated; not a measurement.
{"formula": "Ce2OsPt3Si4", "space_group": "P-4m2", "property": "Bader charges", "method": {"name": "r²SCAN, with Bader's analysis of the density", "program": "our DFT code", "known_error": "In our tests on over 100 crystals, our DFT code's and VASP's mean charges of an element differed by 0.01 e in the median, and by about 0.3 e at most, in perchlorates, where our DFT code's match a calculation with all the electrons."}, "notes": ["Sites are numbered by element in the order of the structure's list, and are given only where an element's atoms differ by 0.05 e or more.", "A Bader charge is not an oxidation state: in a salt it's usually smaller, and in an alloy it also counts how the atoms share the space.", "Our own script averages the atoms' charges, and gives any maximum of the density on a bond between two like atoms of a non-metal or metalloid to those atoms.", "Electrons between the atoms, as in an electride, count as an atom's unless the density has a maximum there.", "The values leave out spin–orbit coupling.", "The remaining notes are on the crystal's structure and ground state.", "r²SCAN leaves the 4f electron of trivalent Ce at the Fermi level, which can make an insulator a metal. A partly filled 4f shell has several states in r²SCAN, and a calculation can end in one that is up to 0.1 eV per atom above the lowest.", "r²SCAN can give a metal moments that are too large, or that the real one lacks, and can choose the wrong order."], "values": {"mean_charges_e": {"Ce": 1.62, "Os": -1.15, "Pt": -1.83, "Si": 0.85}, "charges_of_unlike_sites_e": {"Pt1": -1.37, "Pt2": -2.06, "Si1": 0.94, "Si2": 0.93, "Si3": 0.77}, "mean_basin_volumes_Å3": {"Ce": 18.9, "Os": 21.4, "Pt": 23.2, "Si": 11.6}}, "structure": {"cell": {"a": 4.199, "c": 9.935}, "sites": [["Ce", "2g", 0, 0.5, 0.2549], ["Os", "1a", 0, 0, 0], ["Pt", "1b", 0.5, 0.5, 0], ["Pt", "2g", 0, 0.5, 0.624], ["Si", "1c", 0.5, 0.5, 0.5], ["Si", "1d", 0, 0, 0.5], ["Si", "2g", 0, 0.5, 0.8714]], "relaxed_in": "r²SCAN", "starting_structure": "a calculated one from the Alexandria database"}, "ground_state": {"method": "r²SCAN", "program": "our DFT code", "energy_above_hull_meV_per_atom": 0, "magnetic_order": "antiferromagnetic"}, "run_times": {"this_property": ["Our DFT code, r²SCAN single point with Bader charges (40 atoms, 144 k-points, spin-polarised): 7.6 min on 16 vCPUs (Intel Xeon)."]}}